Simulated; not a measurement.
{"formula": "AgCu2PS4", "space_group": "Pmn2_1", "property": "vacancy", "of": {"defect": "Cu vacancy", "charge": 0}, "method": {"name": "r²SCAN supercell, relaxed in a fixed cell", "program": "dft", "known_error": "In 25 pure metals the vacancy's energy was 0.3 eV from the measured one on average and up to 1.1 eV off, and five vacancies other than O's in compounds with a gap were 0.2 to 1.1 eV too low; no alloy or metallic compound was checked, and of magnetic compounds only two oxides, whose O vacancies were 0.3 and 0.9 eV too high."}, "notes": ["It is in a supercell of 64 atoms that repeats every 11.6 Å.", "In the compound the chemical potential of Cu is at most its element's, and wherever it is lower, the vacancy costs less by as much.", "This functional tends to spread holes that may really be localised, with a distortion and a deep level, and no starting structure was made to localise one.", "Only the neutral defect was calculated, though in a crystal with a gap a charged one may cost less.", "The remaining notes are on the crystal's structure and ground state.", "r²SCAN puts Cu's and Ag's filled d levels too high, so such a compound's gap is typically 0.6 to 1.1 eV too narrow, and can close."], "caution": "Some of these results are doubtful; see the notes after them.", "structure": {"cell": {"a": 7.634, "b": 6.267, "c": 6.176}, "sites": [["Ag", "2a", 0, 0.1481, 0], ["Cu", "4b", 0.2486, 0.3189, 0.501], ["P", "2a", 0, 0.813, 0.5087], ["S", "2a", 0, 0.1344, 0.5936], ["S", "2a", 0, 0.7789, 0.1741], ["S", "4b", 0.2204, 0.6624, 0.6334]], "relaxed_in": "r²SCAN", "starting_structure": "a calculated one from the Materials Project"}, "values": {"formation_energy_with_its_atom_put_in_its_element_eV": 0.42, "the_same_with_no_atom_moved_eV": 0.63, "element_as": "fcc Cu (space group Fm-3m)", "change_of_net_moment_muB": null}, "ground_state": {"method": "r²SCAN", "program": "dft", "energy_above_hull_meV_per_atom": 0, "magnetic_order": "none"}, "notes_on_the_results": {"notes": ["Relaxing moves the nearest atoms: 4 S by 0.06 Å inwards on average.", "It has no moment in this cell, where both spins share an odd number of electrons equally, though a lone vacancy would have at least one unpaired. The crystal's gap in r²SCAN is 1.52 eV, and the vacancy leaves 1.0 holes in the valence band or near it. Electrons or holes crowd the band of so small a cell, and an estimate of that, 0.17 eV, has been taken off the energy. Even so, the vacancy's energy can lie 0.5 eV from a lone one's.", "A learned potential (PET-OMat) gave DFT its first guess, and found no other low minimum by pushing the atoms around this vacancy."]}, "run_times": {"this_property": ["The learned potential PET-OMat, relaxations of a supercell with a vacancy (63 atoms, 1 defect position): 30 s on 16 vCPUs (Intel Xeon).", "r²SCAN relaxation in a fixed cell, 2 runs (8 k-points): 28 s (64 atoms, 5 steps) and 37 s (63 atoms, 4 steps) on 16 vCPUs (AMD EPYC).", "r²SCAN single point, 4 runs (63 atoms): from 26 s (8 k-points) to 1.8 min (8 k-points, spin-polarised) on 16 vCPUs (AMD EPYC), summing to 3.5 min.", "r²SCAN single point, 2 runs (16 atoms): 11 s (32 k-points) and 16 s (64 k-points) on 4 vCPUs (AMD EPYC).", "Together these used 83 vCPU-minutes.", "Its runs, timed or not, include those on the perfect crystal, but not any shared ones behind its element's energy."]}}